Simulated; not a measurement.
{"formula": "CoRh2IrO8", "space_group": "P2/m", "property": "Bader charges", "method": {"name": "r²SCAN+U (U = 2.3 eV on Co), with Bader's analysis of the density", "program": "our DFT code", "known_error": "In our tests on over 100 crystals, our DFT code's and VASP's mean charges of an element differed by 0.01 e in the median, and by about 0.3 e at most, in perchlorates, where our DFT code's match a calculation with all the electrons."}, "notes": ["A Bader charge is not an oxidation state: in a salt it's usually smaller, and in an alloy it also counts how the atoms share the space.", "Our own script averages the atoms' charges, and gives any maximum of the density on a bond between two like atoms of a non-metal or metalloid to those atoms.", "Electrons between the atoms, as in an electride, count as an atom's unless the density has a maximum there.", "The values leave out spin–orbit coupling.", "The remaining notes are on the crystal's structure and ground state.", "r²SCAN+U can choose the wrong magnetic order, or give one to a crystal that really has none."], "caution": "The crystal's structure or ground state is in some doubt; see the notes after the results.", "structure": {"cell": {"a": 4.442, "b": 6.079, "c": 4.457, "beta": 90.07}, "sites": [["Co", "1a", 0, 0, 0], ["Rh", "2l", 0.5, 0.2452, 0.5], ["Ir", "1b", 0, 0.5, 0], ["O", "2m", 0.298, 0, 0.6964], ["O", "2n", 0.3006, 0.5, 0.6958], ["O", "4o", 0.1913, 0.2446, 0.1877]], "relaxed_in": "r²SCAN+U (U = 2.3 eV on Co)", "starting_structure": "a calculated one from the Alexandria database"}, "values": {"mean_charges_e": {"Co": 1.6, "Rh": 1.7, "Ir": 2.08, "O": -0.88}, "mean_basin_volumes_Å3": {"Co": 7.3, "Rh": 10.6, "Ir": 11.2, "O": 10.1}}, "ground_state": {"method": "r²SCAN+U", "program": "our DFT code", "energy_above_hull_meV_per_atom": 14, "magnetic_order": "ferrimagnetic"}, "notes_on_the_results": {"notes": ["The remaining notes are on the crystal's structure and ground state.", "The crystal's structure is within 0.1 Å of space group Cmmm.", "The crystal's relaxation began in space group Cmmm with 12 atoms in the primitive cell, and didn't keep that symmetry.", "The crystal comes out as a metal with its U, which suits insulators: a U favours moments, and an order of charges or orbitals that would open a gap can be missed."]}, "run_times": {"this_property": ["Our DFT code, r²SCAN+U single point with Bader charges (12 atoms, 756 k-points, spin-polarised): 1.8 min on 16 vCPUs (AMD EPYC)."]}}